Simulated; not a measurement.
{"material": "amorphous SiO₂/largely crystalline HfO₂ with an oxide layer of 75% Sr and 25% Nd", "family": "dipole layers between amorphous silica and largely crystalline hafnia", "design": {"dopant": "Nd", "codopant": "Sr", "share": 75}, "added_cations_1e14_per_cm2": {"Nd": 1.81, "Sr": 5.44}, "method": "Learned potentials made this structure. NEP89 quenched the two films, and PET-MAD relaxed them, and then, with every mass set to 25 u, melted the middle of the stack at 5000 K, held it at 3200 K for 4.5 ps, cooled it to 1400 K in 9 ps and then to 100 K, and relaxed it. r²SCAN in our DFT code at 500 eV (PAW, Γ point, dipole correction) then relaxed it for up to 12 steps, towards 0.12 eV/Å. Atoms tagged 0 stayed where the potentials put them, and those tagged 2 moved as one body. The undoped stacks' and crystalline oxides' values were calculated beforehand in our DFT code, with the same PAW files. A threshold shift is the vacuum step of a blank, which is the same stack with a layer of HfO₂, less this stack's. The learned potential is poor for open 4f shells, so it melted La in place of Nd, and only the DFT relaxation tells the two apart. There Nd is trivalent, with its 4f electrons held in the core, so their levels are left out of the gap.", "check_against_measurements": "This method missed its check: for six elements, differences between mean shifts were 0.32 V off, where 0.25 was allowed and predicting no change gives 0.44. That supports a large change's direction, and not its size. The other quantities are unchecked. No measured shift was compared for Nd. Measured with Sr alone, in other stacks: the most negative of five caps of unknown dose (Kirsch et al., Applied Physics Letters, 2008), whose shifts were 0.25 to 0.6 V in size (Sivasubramani et al., VLSI Symposium 2007).", "limits": "There is no silicon channel, gate metal or fixed charge, and the layer was put at the interface by hand. The potentials have no explicit long-range electrostatics. PET-MAD's energies favour large dipoles more than r²SCAN's do, so it probably exaggerates differences between layers. The slab's free faces can set its gap. The melt's height is fixed by an assumed volume for each oxide, which the added thickness mostly repeats.", "note": "This is one small glass. Its step scatters from glass to glass by 0.6 to 1.2 V, depending on the layer, so only the mean of many is a prediction. A state's shares are as our DFT code divides it among the atoms, and another division would give other shares.", "caution": "Some of these results are doubtful; see the notes after them.", "zero_of_the_shifts": "The blank only adds HfO₂ to HfO₂, which should shift nothing, yet its vacuum step lies 0.26 ± 0.05 V from that of the stack with no layer, for an unknown cause. So the zero of these shifts is unsure by about that much, and those from the blank were mostly more negative than the measured ones.", "threshold_shift_of_all_cells_V": {"mean": -0.955, "standard_error": 0.083, "cells": 128, "mean_from_the_stack_with_no_layer": -0.69}, "r2SCAN": {"vacuum_step_hafnia_less_silica_eV": 0.159, "slab_gap_eV": 3.416, "highest_filled_state_shares": {"O": 0.95, "Si": 0.0, "Hf": 0.04, "Nd": 0.0, "Sr": 0.01}, "lowest_empty_state_shares": {"O": 0.61, "Si": 0.38, "Hf": 0.0, "Nd": 0.0, "Sr": 0.01}, "threshold_shift_V": -1.425, "largest_force_left_eV_per_angstrom": 0.11, "dopants": {"Nd": {"effective_coordination_number": 6.26, "oxygen_bond_angstrom": 2.449, "share_of_its_oxygens_on_Si": 0.38, "share_of_its_oxygens_on_Hf": 0.69}, "Sr": {"effective_coordination_number": 5.47, "oxygen_bond_angstrom": 2.552, "share_of_its_oxygens_on_Si": 0.52, "share_of_its_oxygens_on_Hf": 0.59}}, "Si_O_Si_bridges": 42, "oxygens_on_one_Si": 12, "O_O_bonds": 0}, "structure_from_the_learned_potentials": {"cell_angstrom": [10.5, 10.5, 29.0], "elements": "O O Si O O O O O O Si Si O Si Si Si O O O Si O O O Si O O O Si Si O O Si O O O Si O Si O O Si O O O O O Si O Si O Si Si O O Si Si Si O O O O O Si O O O O Si Si O O O O Hf O O Hf Hf O O Hf O O O Hf O O O O O O O O O Hf O O O Hf Hf O O Hf O Hf O O Hf O Hf O Hf O O O Hf O Hf Hf O O O O O Hf Hf O Hf Hf Hf Hf O O O O O O Hf O O O O Hf O O O O O Nd O Sr Sr Sr Nd O Sr O Sr O Sr O O", "tags": "01111011100000101111101111100001011011100010001001100011011011101101010121122121111122211211222211222111122221212111122222112112111111221122222211111111111111111", "positions_angstrom": [[4.499, 5.243, 8.074], [2.065, 2.24, 9.58], [6.68, 3.932, 11.215], [6.98, 8.244, 14.152], [3.397, 6.824, 12.44], [5.368, 9.921, 7.904], [5.283, 6.626, 15.294], [8.894, 9.791, 9.81], [9.39, 7.01, 10.663], [0.792, 3.009, 8.724], [7.914, 2.068, 6.45], [8.447, 5.785, 8.583], [2.76, 0.124, 5.71], [0.438, 2.083, 5.94], [8.022, 6.543, 9.961], [2.792, 8.955, 5.296], [2.551, 4.407, 12.999], [7.129, 7.957, 9.851], [10.194, 7.394, 11.991], [7.776, 5.743, 14.97], [0.115, 9.015, 11.798], [0.823, 3.657, 5.555], [4.924, 7.083, 11.94], [6.416, 0.334, 9.858], [5.974, 6.269, 12.852], [9.705, 1.106, 11.49], [2.275, 0.669, 10.138], [3.788, 9.513, 8.097], [1.086, 4.467, 8.006], [6.609, 2.054, 5.445], [2.963, 7.455, 6.127], [5.304, 3.949, 10.256], [4.731, 3.863, 5.82], [9.634, 3.479, 12.484], [4.401, 5.204, 9.702], [4.02, 1.155, 5.291], [2.421, 5.575, 11.922], [1.694, 4.641, 15.984], [5.07, 8.666, 12.326], [8.201, 5.135, 7.126], [9.337, 1.757, 5.697], [6.716, 5.608, 6.557], [0.864, 10.451, 9.753], [8.079, 3.522, 7.154], [2.84, 0.066, 7.329], [6.01, 0.874, 8.32], [7.367, 5.385, 10.883], [5.057, 2.26, 5.978], [9.622, 5.495, 6.356], [10.135, 10.215, 10.736], [9.372, 2.71, 11.127], [3.342, 8.028, 7.604], [1.396, 0.926, 5.25], [5.08, 5.308, 6.545], [2.762, 1.064, 16.01], [6.586, 6.617, 14.333], [7.493, 1.018, 7.641], [3.419, 10.066, 9.605], [6.194, 3.467, 12.667], [1.676, 6.366, 6.144], [2.915, 5.117, 10.412], [6.35, 9.382, 13.123], [10.1, 3.18, 9.764], [4.261, 6.503, 5.746], [4.957, 6.601, 10.392], [1.012, 6.397, 11.951], [0.707, 5.04, 6.493], [7.373, 9.543, 10.284], [0.707, 1.94, 7.522], [7.769, 2.791, 10.744], [5.08, 1.998, 7.59], [7.427, 9.625, 11.922], [9.016, 4.8, 22.212], [0.987, 7.79, 15.387], [8.581, 10.228, 20.072], [3.765, 2.213, 23.317], [7.265, 2.214, 23.319], [1.324, 1.787, 16.347], [5.514, 6.162, 23.692], [7.955, 4.308, 16.717], [3.703, 1.962, 15.03], [8.626, 7.4, 19.25], [1.22, 7.468, 18.423], [9.651, 1.141, 16.719], [0.261, 8.936, 21.936], [9.017, 3.358, 23.741], [3.764, 8.936, 21.932], [6.026, 3.532, 16.341], [8.983, 2.918, 15.657], [3.769, 6.214, 21.733], [0.021, 9.827, 17.081], [5.712, 10.181, 19.956], [7.259, 8.934, 21.934], [9.009, 10.048, 22.219], [7.263, 6.216, 21.733], [9.01, 0.914, 23.691], [3.712, 8.345, 17.367], [10.326, 6.176, 18.992], [5.512, 10.052, 22.222], [7.269, 3.686, 21.925], [2.014, 3.355, 23.735], [1.748, 8.729, 16.886], [5.342, 2.105, 19.232], [5.263, 3.92, 18.276], [9.074, 5.003, 20.169], [0.265, 6.216, 21.732], [5.517, 4.802, 22.21], [5.513, 0.917, 23.698], [0.261, 7.459, 23.322], [10.266, 2.572, 18.151], [3.763, 7.46, 23.322], [9.549, 7.218, 13.416], [9.009, 8.604, 23.746], [5.532, 4.85, 20.101], [0.238, 2.62, 20.076], [2.438, 9.888, 20.075], [7.279, 5.767, 19.612], [0.263, 2.212, 23.315], [2.012, 6.16, 23.688], [3.767, 3.684, 21.923], [2.013, 0.913, 23.688], [0.261, 0.965, 21.732], [8.788, 0.14, 15.163], [7.373, 1.578, 19.666], [7.259, 7.46, 23.323], [3.503, 3.241, 17.47], [5.368, 7.273, 17.271], [2.012, 10.047, 22.216], [7.289, 8.981, 19.19], [1.574, 3.531, 17.579], [6.863, 5.841, 17.612], [8.899, 2.391, 20.517], [2.113, 2.101, 19.514], [5.903, 7.464, 19.366], [3.77, 0.965, 21.734], [2.013, 8.603, 23.744], [3.623, 0.834, 19.464], [1.14, 4.552, 19.408], [7.26, 0.966, 21.735], [0.265, 3.685, 21.921], [5.51, 8.607, 23.75], [2.017, 4.799, 22.21], [9.013, 6.162, 23.69], [5.515, 3.36, 23.736], [2.547, 0.666, 11.724], [7.907, 0.95, 17.804], [7.397, 3.637, 18.607], [9.17, 8.41, 15.574], [9.646, 5.411, 17.306], [4.019, 2.291, 12.627], [3.344, 7.587, 19.749], [10.447, 4.938, 14.288], [3.867, 4.512, 15.4], [6.856, 8.832, 17.206], [7.981, 1.879, 13.63], [2.431, 10.12, 15.331], [2.345, 9.132, 13.205], [4.236, 5.64, 17.656], [5.903, 0.654, 16.364], [3.529, 0.589, 17.408], [5.938, 0.228, 13.844]]}, "structure_after_r2SCAN": {"cell_angstrom": [10.5, 10.5, 29.0], "elements": "O O Si O O O O O O Si Si O Si Si Si O O O Si O O O Si O O O Si Si O O Si O O O Si O Si O O Si O O O O O Si O Si O Si Si O O Si Si Si O O O O O Si O O O O Si Si O O O O Hf O O Hf Hf O O Hf O O O Hf O O O O O O O O O Hf O O O Hf Hf O O Hf O Hf O O Hf O Hf O Hf O O O Hf O Hf Hf O O O O O Hf Hf O Hf Hf Hf Hf O O O O O O Hf O O O O Hf O O O O O Nd O Sr Sr Sr Nd O Sr O Sr O Sr O O", "tags": "01111011100000101111101111100001011011100010001001100011011011101101010121122121111122211211222211222111122221212111122222112112111111221122222211111111111111111", "positions_angstrom": [[4.499, 5.243, 8.074], [2.082, 2.293, 9.558], [6.605, 4.105, 11.196], [6.651, 8.506, 14.011], [3.177, 7.178, 12.176], [5.368, 9.921, 7.904], [4.853, 6.948, 15.078], [8.855, 9.899, 9.74], [9.37, 7.139, 10.555], [0.792, 3.009, 8.724], [7.914, 2.068, 6.45], [8.447, 5.785, 8.583], [2.76, 0.124, 5.71], [0.438, 2.083, 5.94], [7.992, 6.641, 9.908], [2.792, 8.955, 5.296], [2.62, 4.699, 12.958], [7.101, 8.056, 9.778], [10.044, 7.545, 11.954], [7.383, 6.075, 14.866], [0.017, 9.149, 11.758], [0.823, 3.657, 5.555], [4.728, 7.356, 11.723], [6.375, 0.416, 9.855], [5.694, 6.498, 12.683], [9.608, 1.232, 11.43], [2.265, 0.714, 10.125], [3.788, 9.513, 8.097], [1.086, 4.467, 8.006], [6.609, 2.054, 5.445], [2.963, 7.455, 6.127], [5.192, 4.122, 10.303], [4.731, 3.863, 5.82], [9.539, 3.638, 12.395], [4.289, 5.336, 9.681], [4.02, 1.155, 5.291], [2.299, 5.804, 11.866], [1.26, 4.915, 15.865], [4.955, 8.935, 12.022], [8.201, 5.135, 7.126], [9.337, 1.757, 5.697], [6.716, 5.608, 6.557], [0.827, 10.556, 9.731], [8.079, 3.522, 7.154], [2.84, 0.066, 7.329], [6.01, 0.874, 8.32], [7.293, 5.553, 10.868], [5.057, 2.26, 5.978], [9.622, 5.495, 6.356], [10.07, 10.347, 10.69], [9.282, 2.837, 11.059], [3.342, 8.028, 7.604], [1.396, 0.926, 5.25], [5.08, 5.308, 6.545], [2.404, 1.41, 15.904], [6.2, 6.901, 14.182], [7.493, 1.018, 7.641], [3.381, 10.078, 9.592], [6.16, 3.649, 12.65], [1.676, 6.366, 6.144], [2.782, 5.286, 10.354], [6.147, 9.638, 12.928], [10.063, 3.212, 9.7], [4.261, 6.503, 5.746], [4.823, 6.798, 10.207], [0.822, 6.487, 12.026], [0.707, 5.04, 6.493], [7.351, 9.628, 10.246], [0.707, 1.94, 7.522], [7.681, 2.962, 10.66], [5.08, 1.998, 7.59], [7.391, 9.767, 11.874], [8.583, 5.334, 22.064], [0.614, 8.122, 15.225], [8.221, 10.727, 19.953], [3.332, 2.747, 23.17], [6.832, 2.748, 23.172], [0.941, 2.068, 16.253], [5.081, 6.696, 23.545], [7.514, 4.622, 16.566], [3.342, 2.306, 14.919], [8.25, 7.981, 18.911], [0.866, 7.814, 18.285], [9.23, 1.391, 16.655], [-0.172, 9.47, 21.788], [8.584, 3.891, 23.594], [3.331, 9.469, 21.785], [5.562, 3.964, 16.152], [8.528, 3.16, 15.568], [3.336, 6.748, 21.586], [-0.429, 10.079, 16.986], [5.392, 10.73, 19.722], [6.826, 9.468, 21.787], [8.576, 10.582, 22.071], [6.83, 6.749, 21.586], [8.577, 1.448, 23.544], [3.33, 8.751, 17.144], [9.865, 6.589, 18.726], [5.079, 10.586, 22.074], [6.836, 4.219, 21.778], [1.581, 3.889, 23.588], [1.331, 9.053, 16.736], [4.878, 2.687, 19.315], [4.901, 4.389, 18.164], [8.556, 5.595, 19.973], [-0.168, 6.75, 21.585], [5.084, 5.336, 22.063], [5.08, 1.451, 23.551], [-0.172, 7.993, 23.174], [9.816, 2.839, 18.021], [3.33, 7.994, 23.174], [9.231, 7.428, 13.292], [8.576, 9.137, 23.599], [5.169, 5.414, 19.941], [-0.237, 3.042, 19.964], [2.043, 10.401, 19.917], [6.815, 6.521, 19.508], [-0.17, 2.746, 23.168], [1.579, 6.694, 23.541], [3.334, 4.218, 21.776], [1.58, 1.447, 23.541], [-0.172, 1.499, 21.585], [8.437, 0.382, 15.053], [6.901, 2.053, 19.542], [6.826, 7.993, 23.175], [3.127, 3.655, 17.4], [4.973, 7.677, 17.052], [1.579, 10.581, 22.069], [6.988, 9.632, 18.807], [1.172, 3.819, 17.472], [6.386, 6.129, 17.552], [8.427, 2.937, 20.386], [1.659, 2.548, 19.331], [5.534, 8.109, 19.088], [3.338, 1.499, 21.587], [1.58, 9.136, 23.597], [3.227, 1.364, 19.316], [0.576, 4.938, 19.177], [6.827, 1.499, 21.588], [-0.168, 4.219, 21.774], [5.077, 9.14, 23.603], [1.584, 5.333, 22.063], [8.58, 6.696, 23.543], [5.082, 3.893, 23.589], [2.514, 0.764, 11.702], [7.414, 1.061, 17.711], [6.987, 3.779, 18.314], [8.752, 8.658, 15.434], [9.172, 5.872, 17.024], [3.921, 2.516, 12.58], [2.978, 8.137, 19.594], [10.009, 5.212, 14.276], [3.471, 4.836, 15.345], [6.53, 9.125, 16.803], [7.836, 2.049, 13.482], [2.082, 10.46, 15.245], [2.138, 9.334, 13.215], [3.83, 6.07, 17.477], [5.517, 1.013, 16.084], [3.245, 1.017, 17.276], [5.683, 0.512, 13.566]]}, "notes_on_the_results": {"known_limit": "Where our DFT code holds a lanthanide's 4f shell in the core, it uses pslibrary's PAW files with an added f projector. That projector was set by agreement with VASP, so a repeat in VASP isn't wholly independent. "}, "run_times": ["melt and quench of 2 cells with the learned potential PET-MAD, 64 runs (161 atoms): 1,930 to 5,712 s each on 4 vCPUs (AMD EPYC, Intel Xeon).", "r²SCAN relaxation in our DFT code, 128 runs (161 atoms): 146 to 1,354 s each on 16 vCPUs (AMD EPYC, Intel Xeon).", "HSE06 single point in our DFT code, 4 runs (161 atoms): 535 to 1,103 s each on 16 vCPUs (AMD EPYC, Intel Xeon)."]}